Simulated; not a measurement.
{"formula": "LuAlO3", "space_group": "P6_3/mmc", "property": "elastic stiffness", "method": {"name": "r²SCAN, from the stresses under strains of about 1% with the atoms relaxed, at 0 K", "program": "dft", "known_error": "In our tests of r²SCAN on semiconductors and insulators without moments, the bulk modulus was typically 6% from the measured one (167 crystals), and the shear modulus 4%, mostly too high (57)."}, "notes": ["The constants are the independent ones, in Voigt's notation, with x along a and y in the plane of a and b.", "The first three moduli are a polycrystal's, as Hill's means of Reuss's and Voigt's bounds, and they give the sound speeds and the Debye temperature. The hydrostatic bulk modulus is a single crystal's, in the limit of zero pressure. The minimum conductivity is Cahill's estimate of what vibrations alone would carry in the same solid fully disordered, at high temperature, and isn't the crystal's.", "An elastically stable crystal can still have unstable vibrations.", "The remaining notes are on the crystal's structure and ground state.", "The gap in r²SCAN is typically 20 to 30% too narrow, by our tests."], "caution": "The crystal's structure or ground state is in some doubt; see the notes after the results.", "structure": {"cell": {"a": 3.369, "c": 11.483}, "sites": [["Lu", "2a", 0, 0, 0], ["Al", "2c", "1/3", "2/3", 0.25], ["O", "2b", 0, 0, 0.25], ["O", "4f", "1/3", "2/3", 0.0913]], "relaxed_in": "r²SCAN", "starting_structure": "a calculated one from the Alexandria database"}, "values": {"bulk_modulus_GPa": 200, "shear_modulus_GPa": 99.0, "young_modulus_GPa": 255, "poisson_ratio": 0.29, "elastically_stable": true, "elastic_constants_GPa": {"C11": 294, "C12": 131, "C13": 161, "C33": 309, "C44": 145}, "density_g_per_cm3": 7.35, "hydrostatic_bulk_modulus_GPa": 199, "bulk_modulus_bounds_GPa": [199, 200], "shear_modulus_bounds_GPa": [93.7, 104], "universal_anisotropy_index": 0.56, "bulk_over_shear_modulus": 2.02, "young_moduli_along_x_y_z_GPa": [200, 200, 188], "linear_compressibilities_along_x_y_z_per_TPa": [1.86, 1.86, 1.3], "longitudinal_sound_speed_km_per_s": 6.72, "transverse_sound_speed_km_per_s": 3.67, "mean_sound_speed_km_per_s": 4.09, "debye_temperature_K": 543, "minimum_lattice_thermal_conductivity_W_per_m_K": 1.6}, "measured": ["Measured on LuAlO3 (perovskite, Pnma): density 8.34 g/cm³ (single crystal).", "Measured on LuAlO3 (Pnma): density 8.4 g/cm³ (298 K, Ce-activated)."], "ground_state": {"method": "r²SCAN", "program": "dft", "energy_above_hull_meV_per_atom": 83, "magnetic_order": "none"}, "notes_on_the_results": {"notes": ["The remaining notes are on the crystal's structure and ground state.", "Another structure of this formula, one from the Materials Project in space group Pnma, lies 75 meV per atom below the crystal."]}, "run_times": {"this_property": ["r²SCAN relaxation in a fixed cell for the elastic constants, 2 runs (10 atoms, 243 k-points, 3 steps): 11 s each on 4 vCPUs (Intel Xeon).", "r²SCAN relaxation in a fixed cell for the elastic constants, 2 runs (10 atoms, 243 k-points, 4 steps): 10 to 11 s each on 16 vCPUs (Intel Xeon).", "Together these used 7.1 vCPU-minutes."]}}